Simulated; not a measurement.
{"subject": "4H-SiC with Te on 6.25% of the Si sites (3.0×10²¹ cm⁻³)", "series": ["Dopants on 6.25% of the Si sites of 4H-SiC (3.0×10²¹ cm⁻³)", "Te on Si in 4H-SiC"], "host": {"name": "4H-SiC", "space_group": "P6_3mc", "conventional_vectors_ang": {"a": [1.539, -2.665, 0.0], "b": [-3.078, 0.0, 0.0], "c": [0.0, 0.0, -10.077]}, "about": "Its lattice was relaxed beforehand in our DFT code, with r²SCAN.", "conduction_edge_at": "M", "valence_edge_at": "Γ"}, "cell": {"about": "One neutral dopant in a periodic cell with the undoped lattice, so the dopants form an ordered array, all of them substitutional, with no pairs, clusters or compensating defects. It doesn't show whether so much can be dissolved, or how much of it would be active in a real sample. In particular, one neutral dopant can't form a negative DX centre by taking another's electron.", "formula": "Si15C16Te", "nearest_dopants_apart_ang": 6.2, "vectors_ang": [[6.156, 0.0, 0.0], [-3.078, 5.331, 0.0], [0.0, 0.0, 10.077]]}, "structure": {"method": "r²SCAN in VASP 6.6.1 (our patched build), on a k-mesh of 4×4×4, shifted off Γ, with our own optimiser. PBEsol first relaxed 12 starts with no symmetry in a cell of 72 atoms: the dopant on each of the 2 distinct sites, and on the best one or two, with its neighbours moved out or in, with a bond broken in either of two ways, and shaken. r²SCAN then relaxed the lowest few there, each with the symmetry that it nearly had, and the best once more with no symmetry and a bond stretched. The lowest, and up to three others that might be lower at this concentration, were then relaxed in this cell. A form with less symmetry is taken only if it's lower by about 0.03 eV. In r²SCAN, a dopant whose valence differs from the replaced atom's began with a moment, and unless one is given lost it, or was lower without it. A hybrid's own relaxation, which wasn't run, might trap a carrier that this leaves free.", "known_error": "The search can miss a lower form for a dopant with two or more spare electrons. ", "site": "Si 2a, beside 4 C (quasi-cubic)", "point_group": "m", "keeps_the_site's_symmetry": false, "dopant's_move_ang": 0.38, "bonds_ang": ["C 2.074", "C 2.074", "C 2.104", "C 2.199"], "the_replaced_atom's_bonds_ang": ["C 1.883", "C 1.883", "C 1.883", "C 1.889"], "atoms_near_the_dopant_ang": ["Te 0.000 0.000 0.000", "C -0.313 -1.848 -0.889", "C 1.444 1.195 -0.889", "C -0.400 0.231 2.053", "C -1.792 1.034 -0.746", "Si 1.216 -0.702 2.412", "Si 1.273 -2.522 -0.111", "Si 2.821 0.159 -0.111"], "other_forms": [{"energy_over_it_eV": 0.42, "site": "Si 2b, beside 4 C (hexagonal)", "point_group": "3m", "keeps_the_site's_symmetry": true, "dopant's_move_ang": 0.46, "bonds_ang": ["C 2.023", "C 2.023", "C 2.023", "C 2.396"]}]}, "lattice_strain": {"method": "r²SCAN in VASP 6.6.1 (our patched build): the doped cell's stress, less the undoped cell's and corrected for the plane waves' cutoff and the forces left on its atoms, over the host's stiffness. This is the strain that would free the cell, to first order, averaged over the dopant's orientations. It includes the free carriers' own effect. The bands below are at the undoped lattice, and the gap's further change is the undoped host's under this strain, in r²SCAN.", "known_error": "Against measured lattices, for 17 dopants in Si, Ge, diamond, GaAs, GaSb and two oxides, the median error in the strain over the dopants' density was 0.25 Å³, or 9%, with every sign right, which passed our check. In those oxides, Nb's in SrTiO₃ was 1% too large, and Sn's in In₂O₃ 37% too small. It has no layered host.", "mean_linear_strain_percent": 1.154, "by_axis_percent": {"across c": 0.926, "along c": 1.61}, "linear_strain_over_the_dopants'_density_ang3": 3.82, "gap's_further_change_eV": -0.059}, "bands": {"method": "Each method is a self-consistent run in VASP 6.6.1 (our patched build) on the structure above, with a Gaussian smearing of 0.08 eV and no spin–orbit coupling. Our own script unfolds its orbitals by projecting them on the host's Bloch states. A doped cell's band edge is where most of the weight of the host's edge state has gone, so the dopant's own states may lie in the gap beyond it. Where the dopant splits degenerate states, an edge or valley is the mean of those that fold onto one k-point of the cell. Changes are from the same cell with no dopant, and an edge's own shift is against the mean potential at the cores of the host's atoms beyond the dopant's neighbours. A share on an atom is that of the weight within all the atoms' spheres. Carriers count as free where over half of their orbital (or 35%, if that gives a whole number of them) lies on the host's few states nearest the edge, or nearly all on its nearest dozen, and the edge itself holds some. Two filled orbitals that share one such state evenly count as one. The plane waves reach 430 eV, with the PAW files C_GW, Si_GW and Te_GW. Levels are from the doped cell's valence edge, and their ranges are over the k-points that were run. The dopant's own are the states with over a quarter of their weight on it, within the energies that were looked at. For these levels, an edge that isn't well defined is taken as the undoped cell's, aligned by the potential at the cores, or, in a cell with no free carriers or partly filled band, as its lowest empty level, if that is higher.", "known_error": "Which of a dopant's carriers are bound, and its own levels, weren't checked against measurements, and one dopant in a cell can't be a mixture of charge states. Mo on 6.25% of In₂O₃'s In sites has no free electrons here in HSE06, though measured Mo-doped films have 2 to 5×10²⁰ cm⁻³. In our tests on F in ZnO and Al in Si, a cutoff of 620 eV with finer grids moved the meta-GGAs' change of gap, Fermi level and mass by at most 1%. For Al in 54 atoms of Si, a finer k-mesh moved HSE06's by 3%, 1% and under 1%. The array's shape matters. For 147 dopants in two shapes of cell, scaled to one concentration, r²SCAN's change of gap differed by a median of 0.012 eV (28% of it), and for one in ten by over 0.04 eV, or more than its own size.", "HSE06, a screened hybrid": {"k_mesh": "3×3×3, through Γ", "spin": "It was run without spin.", "outcome": "The dopant mixes so strongly with the host's conduction band that its electrons are neither clearly free nor clearly bound, so they are given no number, Fermi level or mass.", "undoped_gap_eV": 3.137, "conduction_edge": {"note": "It isn't well defined, since the dopant spreads its weight over levels that lie well apart.", "split_between": [{"shift_eV": -1.946, "weight_percent": 14}, {"shift_eV": -0.206, "weight_percent": 32}, {"shift_eV": -0.079, "weight_percent": 17}, {"shift_eV": 0.041, "weight_percent": 20}]}, "valence_edge": {"shift_eV": -0.134, "weight_kept_percent": 91, "on_the_dopant_percent": 2.6, "split_between": [{"shift_eV": -0.209, "weight_percent": 13}, {"shift_eV": -0.121, "weight_percent": 78}]}, "gap_between_the_cell's_filled_and_empty_bands_at_the_k_points_run_eV": -0.25, "impurity_bands_in_the_gap": [{"range_at_its_few_k_points_eV": [1.32, 2.81], "on_the_dopant_percent": 35, "on_its_neighbours_percent": 35, "can_hold_electrons": 2}], "energies_looked_at_eV": [-1.2, 6.8], "notes": ["The cell's own gap is negative, as its filled and empty bands overlap.", "Its k-mesh is too coarse to give a wide band's mean level or filling, and may part one such band into several entries."]}, "r²SCAN, a meta-GGA": {"k_mesh": "6×6×6, shifted off Γ", "spin": "It was started with a moment, and lost it.", "outcome": "The dopant mixes so strongly with the host's conduction band that its electrons are neither clearly free nor clearly bound, so they are given no number, Fermi level or mass.", "undoped_gap_eV": 2.605, "conduction_edge": {"note": "It isn't well defined, since the dopant spreads its weight over levels that lie well apart.", "split_between": [{"shift_eV": -1.605, "weight_percent": 14}, {"shift_eV": -0.203, "weight_percent": 32}, {"shift_eV": -0.072, "weight_percent": 18}, {"shift_eV": 0.051, "weight_percent": 19}]}, "valence_edge": {"shift_eV": -0.134, "weight_kept_percent": 91, "on_the_dopant_percent": 2.3, "split_between": [{"shift_eV": -0.21, "weight_percent": 15}, {"shift_eV": -0.121, "weight_percent": 76}]}, "impurity_bands_in_the_gap": [{"mean_eV": 2.08, "range_eV": [1.13, 2.61], "filled_percent": 93, "on_the_dopant_percent": 35, "on_its_neighbours_percent": 35, "can_hold_electrons": 2}], "dopant's_own_levels": [{"shell": "p", "lies": "in the gap", "mean_eV": 2.65, "range_eV": [1.45, 3.89], "filled_percent": 57, "on_the_dopant_percent": 35}], "energies_looked_at_eV": [-1.1, 6.2]}, "TASK, a meta-GGA made for band gaps": {"k_mesh": "6×6×6, shifted off Γ", "spin": "It was started with a moment, and lost it.", "outcome": "The dopant mixes so strongly with the host's conduction band that its electrons are neither clearly free nor clearly bound, so they are given no number, Fermi level or mass.", "undoped_gap_eV": 2.955, "conduction_edge": {"note": "It isn't well defined, since the dopant spreads its weight over levels that lie well apart.", "split_between": [{"shift_eV": -1.83, "weight_percent": 14}, {"shift_eV": -0.219, "weight_percent": 32}, {"shift_eV": -0.044, "weight_percent": 19}, {"shift_eV": 0.079, "weight_percent": 18}]}, "valence_edge": {"shift_eV": -0.134, "weight_kept_percent": 92, "on_the_dopant_percent": 2.3, "split_between": [{"shift_eV": -0.204, "weight_percent": 17}, {"shift_eV": -0.118, "weight_percent": 74}]}, "gap_between_the_cell's_filled_and_empty_bands_at_the_k_points_run_eV": -0.522, "impurity_bands_in_the_gap": [{"mean_eV": 2.26, "range_eV": [1.26, 2.82], "filled_percent": 93, "on_the_dopant_percent": 35, "on_its_neighbours_percent": 35, "can_hold_electrons": 2}], "dopant's_own_levels": [{"shell": "p", "lies": "in the gap", "mean_eV": 2.34, "range_eV": [1.57, 2.82], "filled_percent": 92, "on_the_dopant_percent": 35}], "energies_looked_at_eV": [-1.2, 6.6], "notes": ["The cell's own gap is negative, as its filled and empty bands overlap."]}, "LAK, a meta-GGA made for gaps and bonding": {"k_mesh": "6×6×6, shifted off Γ", "spin": "It was started with a moment, and lost it.", "outcome": "The dopant mixes so strongly with the host's conduction band that its electrons are neither clearly free nor clearly bound, so they are given no number, Fermi level or mass.", "undoped_gap_eV": 3.008, "conduction_edge": {"note": "It isn't well defined, since the dopant spreads its weight over levels that lie well apart.", "split_between": [{"shift_eV": -1.777, "weight_percent": 14}, {"shift_eV": -0.223, "weight_percent": 32}, {"shift_eV": -0.079, "weight_percent": 17}, {"shift_eV": 0.041, "weight_percent": 19}]}, "valence_edge": {"shift_eV": -0.128, "weight_kept_percent": 92, "on_the_dopant_percent": 2.4, "split_between": [{"shift_eV": -0.195, "weight_percent": 14}, {"shift_eV": -0.117, "weight_percent": 78}]}, "gap_between_the_cell's_filled_and_empty_bands_at_the_k_points_run_eV": -0.44, "impurity_bands_in_the_gap": [{"mean_eV": 2.29, "range_eV": [1.36, 2.81], "filled_percent": 95, "on_the_dopant_percent": 35, "on_its_neighbours_percent": 34, "can_hold_electrons": 2}], "dopant's_own_levels": [{"shell": "p", "lies": "in the gap", "mean_eV": 2.35, "range_eV": [1.52, 2.81], "filled_percent": 94, "on_the_dopant_percent": 36}], "energies_looked_at_eV": [-1.2, 6.5], "notes": ["The cell's own gap is negative, as its filled and empty bands overlap."]}}, "run_times": ["PBEsol relaxation of a doped cell in VASP, 12 runs (72 atoms): 255 to 819 s each on 8 vCPUs (AMD EPYC, Intel Xeon).", "r²SCAN relaxation of a doped cell in VASP, 6 runs (72 atoms): 606 to 1,263 s each on 32 vCPUs (AMD EPYC).", "r²SCAN relaxation of a doped cell in VASP, 2 runs (32 atoms): 226 to 428 s each on 16 vCPUs (AMD EPYC, Intel Xeon).", "r²SCAN relaxation of a doped cell in VASP (32 atoms): 465 s on 8 vCPUs (Intel Xeon).", "r²SCAN bands of the doped cell in VASP (32 atoms): 355 s on 16 vCPUs (AMD EPYC).", "r²SCAN stress of the doped cell in VASP (32 atoms): 1,448 s on 16 vCPUs (Intel Xeon).", "r²SCAN stress of the undoped cell in VASP (32 atoms): 356 s on 8 vCPUs (AMD EPYC).", "r²SCAN bands of the doped cell in VASP (32 atoms): 567 s on 32 vCPUs (AMD EPYC).", "r²SCAN bands of the undoped cell in VASP (32 atoms): 121 s on 32 vCPUs (AMD EPYC).", "r²SCAN bands of the undoped cell with carriers in a uniform background in VASP (32 atoms): 98 s on 32 vCPUs (AMD EPYC).", "TASK bands of the doped cell in VASP (32 atoms): 418 s on 32 vCPUs (AMD EPYC).", "TASK bands of the undoped cell in VASP (32 atoms): 255 s on 16 vCPUs (AMD EPYC).", "TASK bands of the undoped cell with carriers in a uniform background in VASP (32 atoms): 181 s on 16 vCPUs (AMD EPYC).", "LAK bands of the doped cell in VASP (32 atoms): 469 s on 32 vCPUs (AMD EPYC).", "LAK bands of the undoped cell in VASP (32 atoms): 255 s on 16 vCPUs (AMD EPYC).", "LAK bands of the undoped cell with carriers in a uniform background in VASP (32 atoms): 226 s on 16 vCPUs (AMD EPYC).", "HSE06 bands of the doped cell in VASP (32 atoms): 1,164 s on 32 vCPUs (AMD EPYC).", "HSE06 bands of the undoped cell in VASP (32 atoms): 1,070 s on 32 vCPUs (Intel Xeon).", "HSE06 bands of the undoped cell with carriers in a uniform background in VASP (32 atoms): 772 s on 32 vCPUs (AMD EPYC)."]}